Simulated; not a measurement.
{"formula": "Ba4Cu3SnO9", "space_group": "Pm-3n", "property": "lattice thermal conductivity", "of": {"temperature_K": 600}, "method": {"name": "the phonons' Boltzmann equation with three-phonon, four-phonon and isotope scattering but none by spins, and wave-like tunnelling between branches, on forces from r²SCAN", "program": "The DFT code, phono3py 4.13 and FourPhonon 1.3, with our own scripts for the force constants", "known_error": "In our test of r²SCAN near 300 K on 7 crystals with such strongly damped phonons, it was typically a factor of 1.4 from the measured value, and mostly too low. None of those was a metal or a magnet, or held hydrogen."}, "notes": ["The crystal is taken as perfectly ordered, and any mixing of its elements on one kind of site, as in a solid solution, would usually lower the conductivity, and greatly if their masses differ widely.", "The conductivity is a mean over directions, for the perfect lattice as it is at 0 K, whether or not that survives to this temperature.", "The force constants were fitted to the forces in 26 randomly displaced supercells, with Born charges found by perturbation theory with PBEsol+U, on the crystal as relaxed in that, with a U of 7 eV on Cu.", "The strongest bonds set the cubic forces' share, which says little of a loosely held atom.", "The carriers' medians are weighted by the heat that each mode carries, and that of the free path needn't be the product of the other two. These medians follow whichever modes still carry the heat, so more scattering can raise them.", "Branches are counted from the lowest at each wavevector.", "The phonons' mesh has 125 wavevectors, and a listed mode's share of the heat is that of all its equivalent wavevectors together. The modes nearest Γ also stand for the longer waves that the mesh misses, so their shares, and those of the lowest frequencies, depend on the mesh.", "Tunnelling between branches is in the conductivity, and is left out of the shares of the heat and of the medians.", "The heat capacity and the diffusivity too are the vibrations' alone.", "Wavevectors q are in the reciprocal axes of the conventional cell.", "The values leave out spin–orbit coupling.", "The remaining notes are on the crystal's structure and ground state.", "r²SCAN can choose the wrong magnetic order, or give one to a crystal that really has none."], "caution": "Some of these results are doubtful; see the notes after them.", "values": {"conductivity_W_per_m_K": 1.9, "isotopically_pure_conductivity_W_per_m_K": 1.9, "conductivity_in_100_nm_grains_W_per_m_K": 1.7, "frequency_below_which_heat_is_carried_in_100_nm_grains_cm-1": {"50%": 62, "90%": 196}, "percent_of_heat_by_the_lowest_three_branches_in_100_nm_grains": 63, "lattice_thermal_diffusivity_mm2_per_s": 0.72, "isochoric_heat_capacity_MJ_per_m3_K": 2.66, "heat_carriers": {"median_free_path_nm": 11, "median_speed_km_per_s": 2.7, "median_lifetime_ps": 3.2, "percent_of_heat_capacity_that_carries_half_the_heat": 0.69}, "frequency_below_which_heat_is_carried_cm-1": {"50%": 60, "90%": 183}, "percent_of_heat_by_frequency_cm-1": {"0 to 25": 13, "25 to 50": 28, "50 to 75": 28, "75 to 100": 12, "100 to 125": 3, "125 to 150": 3, "150 to 175": 3, "175 to 200": 3, "200 to 225": 3, "over 225": 5}, "percent_of_heat_by_branch": {"1": 20, "2": 22, "3": 25, "4": 2, "5": 0, "6": 0, "7 to 102": 29}, "modes_that_carry_the_most_heat": [{"branch": 3, "at": "q = (1/5, 0, 0)", "equivalent_wavevectors": 6, "frequency_cm-1": 46, "speed_km_per_s": 5.2, "lifetime_ps": 8.5, "percent_of_heat": 12.3}, {"branch": 3, "at": "q = (1/5, 1/5, 0)", "equivalent_wavevectors": 12, "frequency_cm-1": 63, "speed_km_per_s": 4.8, "lifetime_ps": 4.1, "percent_of_heat": 8.6}, {"branch": 1, "at": "q = (1/5, 0, 0)", "equivalent_wavevectors": 6, "frequency_cm-1": 24, "speed_km_per_s": 2.8, "lifetime_ps": 15, "percent_of_heat": 6.3}, {"branch": 2, "at": "q = (1/5, 0, 0)", "equivalent_wavevectors": 6, "frequency_cm-1": 24, "speed_km_per_s": 2.8, "lifetime_ps": 15, "percent_of_heat": 6.3}, {"branch": 2, "at": "q = (1/5, 1/5, 0)", "equivalent_wavevectors": 12, "frequency_cm-1": 36, "speed_km_per_s": 2.9, "lifetime_ps": 6.1, "percent_of_heat": 4.6}, {"branch": 1, "at": "q = (1/5, 1/5, 0)", "equivalent_wavevectors": 12, "frequency_cm-1": 33, "speed_km_per_s": 2.7, "lifetime_ps": 7.0, "percent_of_heat": 4.5}, {"branch": 10, "at": "q = (2/5, 1/5, 0)", "equivalent_wavevectors": 24, "frequency_cm-1": 93, "speed_km_per_s": 3.4, "lifetime_ps": 2.2, "percent_of_heat": 3.6}, {"branch": 2, "at": "q = (2/5, 1/5, 0)", "equivalent_wavevectors": 24, "frequency_cm-1": 54, "speed_km_per_s": 2.6, "lifetime_ps": 3.0, "percent_of_heat": 2.8}], "heat_capacity_weighted_anharmonic_linewidth_percent_of_frequency": 6.0, "cubic_forces_at_classical_thermal_displacements_percent_of_harmonic": 26, "four_phonon_percent_of_heat_carrying_phonons_scattering": 9, "tunnelling_percent_of_conductivity": 28}, "structure": {"cell": {"a": 7.978}, "sites": [["Ba", "8e", 0.25, 0.25, 0.25], ["Cu", "6b", 0, 0.5, 0.5], ["Sn", "2a", 0, 0, 0], ["O", "6c", 0.25, 0, 0.5], ["O", "12f", 0.2598, 0, 0]], "relaxed_in": "r²SCAN", "starting_structure": "a calculated one from the Materials Project"}, "ground_state": {"method": "r²SCAN", "program": "dft", "energy_above_hull_meV_per_atom": 35, "magnetic_order": "antiferromagnetic"}, "notes_on_the_results": {"notes": ["The forces are those of the antiferromagnetic state that was calculated, at 0 K. Its spins then have less symmetry than the crystal, so the fit averages the force constants over their domains, and misses the harmonic forces by 1.5%. Heat that the spins carry is left out, and so is their scattering of phonons. That scattering would lower the lattice's part, above all where the spins are disordered. In our test at 300 K, MnF₂, MnO and MnTe, and NiO and Fe₂O₃ with a U, came out at 0.7 to 1.4 times their measured conductivities, but Cr₂O₃ at 3.4 times.", "The conductivity would be 8% higher without four-phonon scattering, and unchanged in the relaxation-time approximation.", "Our own correction for the longest sound waves, which phono3py's mesh samples poorly, gives 13% of the conductivity.", "The grains' walls are taken to scatter every phonon. The conductivity in grains includes 0.54 W/(m K) of tunnelling, which was calculated again with the walls' scattering added to the modes' widths.", "Tunnelling isn't calculated again for the mean values without four-phonon scattering and with one isotope of each element, but is held at 0.54 W/(m K).", "By the fitted force constants, the lowest optical mode at Γ is 82 cm⁻¹, with 98% of its kinetic energy on Ba; and the lowest mode of the waves that double the cell, at X, is 53 cm⁻¹, moving the atoms mostly across the wavevector, with 64% of its kinetic energy on Ba, 14% on Cu and 14% on O. A mode can be low because its atoms are heavy, so these shares needn't show which atom is held most loosely.", "At 600 K its phonons are strongly damped. Heat then also shifts their frequencies, which is left out, and can change the value by a third or more.", "A separate calculation of its harmonic spectrum, by frozen waves, found no imaginary mode at its own wavevectors.", "The remaining notes are on the crystal's structure and ground state.", "Without a U, the gap in r²SCAN of a compound with moments on an open d shell can be several times too narrow."]}, "run_times": {"this_property": ["Drawing of randomly displaced supercells: 1 s on 4 vCPUs (AMD EPYC).", "r²SCAN single point, 30 runs (spin-polarised): from 2.0 min (102 atoms, 18 k-points) to 8.1 min (170 atoms, 18 k-points) on 16 vCPUs (AMD EPYC), summing to 2.2 h.", "PBEsol+U single point, 2 runs (34 atoms, 3×3×3 k-mesh, spin-polarised): 33 to 38 s each on 4 vCPUs (AMD EPYC).", "PBEsol+U single point, 2 runs (34 atoms, spin-polarised): 30 s (5×5×5 k-mesh) and 39 s (128 k-points) on 16 vCPUs (AMD EPYC).", "PBEsol+U search for the lowest filling of the orbitals (34 atoms, 8 k-points, spin-polarised, light settings): 71 s on 4 vCPUs (AMD EPYC).", "PBEsol+U relaxation (34 atoms, 36 k-points, spin-polarised, 5 steps): 28 s on 16 vCPUs (AMD EPYC).", "PBEsol+U single point with band energies, 2 runs (34 atoms, 5×5×5 k-mesh, spin-polarised): 47 s (bands at 26 k-points) and 65 s (bands at 84 k-points) on 16 vCPUs (AMD EPYC).", "PBEsol+U DFPT permittivity and Born charges with their ground state (34 atoms, 5×5×5 k-mesh, further k-points of its own for the field's response, spin-polarised): 8.0 min on 16 vCPUs (AMD EPYC).", "phono3py and FourPhonon, phonon Boltzmann transport with three-phonon scattering and randomly sampled four-phonon processes, after a fit of force constants to given forces (34 atoms, 125 three-phonon q-points): 78 s on 16 vCPUs (Intel Xeon).", "Together these used 39 vCPU-hours."]}}